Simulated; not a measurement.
{"formula": "SmCrO3", "space_group": "Pnma", "property": "band gap and magnetic moments under pressure", "method": {"name": "r²SCAN+U (U = 1 eV on Cr), from cells of slightly less and more volume with the shape and atoms relaxed, at 0 K", "program": "our DFT code", "known_error": "In our tests of r²SCAN on nine mostly stiff crystals without moments, the gap's dE/d ln V was on average 1.0 eV from the measured one and its dE/dP 7 meV per GPa, though a soft crystal's error per GPa can be many times that, and those tests say nothing of a magnet's slopes; none of those tests used our PAW files with 4f in the core."}, "notes": ["With 4f held in the core, the band edges are those of the other electrons, and the real crystal may have a 4f level between them.", "The remaining notes are on the crystal's structure and ground state.", "Sm is calculated as trivalent, with its 4f electrons held in the core, so their moment and levels are left out. Its PAW file is pslibrary's, regenerated with an added f projector that was set by agreement with VASP.", "Sm's empty 4f level may really lie below the conduction band, and narrow the gap.", "In our tests on oxides, the gap in r²SCAN with a U missed measured ones by 0.5 eV on average, and was about as often too wide as too narrow.", "r²SCAN+U can choose the wrong magnetic order, or give one to a crystal that really has none."], "caution": "The crystal's structure or ground state is in some doubt; see the notes after the results.", "values": {"gap_slope_with_pressure_meV_per_GPa": 5.5, "gap_slope_with_log_volume_eV": -1.11, "least_direct_gap_slope_with_log_volume_eV": -1.42, "log_moment_slope_with_log_volume": 0.25, "hydrostatic_bulk_modulus_GPa": 200}, "structure": {"cell": {"a": 5.534, "b": 7.648, "c": 5.35}, "sites": [["Sm", "4c", 0.0565, 0.25, 0.4862], ["Cr", "4a", 0, 0, 0], ["O", "4c", 0.475, 0.25, 0.5904], ["O", "8d", 0.205, 0.5475, 0.7027]], "relaxed_in": "r²SCAN+U (U = 1 eV on Cr)", "starting_structure": "a calculated one from the Materials Project"}, "ground_state": {"method": "r²SCAN+U", "program": "our DFT code", "energy_above_hull_meV_per_atom": 0, "band_gap_eV": 2.96, "magnetic_order_without_4f_moments": "antiferromagnetic"}, "notes_on_the_results": {"notes": ["With 2% less and more volume (steps of 0.02 in ln V), and the shape and atoms relaxed, in the same magnetic order, the pressure changes by +4.18 and −3.84 GPa, which is a bulk modulus of 200 GPa. Each 1% of volume changes a by 0.39%, b by 0.33% and c by 0.29%.", "The r²SCAN+U gap changes by +21 meV when squeezed and by −24 meV when stretched, so dE/d ln V is −1.11 eV and dE/dP is 5.5 meV per GPa.", "The least direct gap changes by +27 meV when squeezed and by −29 meV when stretched, so its dE/d ln V is −1.42 eV and its dE/dP is 7.1 meV per GPa.", "The integral of the spin density's size, which is 0.60 μB per atom, changes by −0.50% when squeezed and by +0.51% when stretched, so d ln m/d ln V is 0.25.", "The remaining notes are on the crystal's structure and ground state.", "Learned potentials relaxed some other structures of this formula and put them higher, and DFT didn't calculate them, so one may still be lower."]}, "run_times": {"this_property": ["Our DFT code, r²SCAN+U relaxation in a fixed cell, 6 runs (20 atoms, 200 k-points, spin-polarised): from 27 s (2 steps) to 82 s (4 steps) on 16 vCPUs (AMD EPYC), summing to 5.0 min.", "Our DFT code, r²SCAN+U single point with band energies, 3 runs (20 atoms, 200 k-points, bands at 75 k-points, spin-polarised): 25 to 46 s each on 16 vCPUs (AMD EPYC), summing to 98 s.", "Together these used 1.8 vCPU-hours."]}}